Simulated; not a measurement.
{"formula": "ZrO2", "space_group": "Pca2_1", "property": "a dopant's or impurity's charge states, levels and formation energy", "of": {"defect": "Cr on Zr's site"}, "series": ["Guests on Zr's site in ZrO2 (Pca2_1)", "Cr on Zr's site in different crystals"], "results": {"r²SCAN": {"method": {"name": "r²SCAN supercell at one k-point, searched from several starting structures in PBEsol, corrected for its size, and set against HSE06's band edges, with the energies of the states that are stable or nearly so from a larger supercell of 192 atoms", "program": "VASP 6.6.1 for the supercells and the alignment of the band edges, and our DFT code for the host's permittivities, gap in HSE06 and competing phases, with our own scripts for the search, the relaxations and the size correction", "known_error": "As it's run here, against 45 measured levels of 3d metals on a site (19 in Si or Ge), this method was 0.21 eV off on average, or 17% of the gap (101% at worst), and mostly too high, where guessing mid-gap is 24% off. Any that it didn't find in the gap (8) count as at its edge. That missed our pass mark, since it often mistook the change from one guest to another. As it's run here, 30 levels of 3d metals were 0.19 eV from measured ones on average, or 22% of their mean depth, and mostly too high. Any that it didn't find in the gap (1) count as at its edge. The tests of the method as it's run here weren't blind: the calculation, and our rules for which values count, were refined after results on those cases had been seen, though nothing was fitted to them. With earlier builds and no larger supercell, a blind test passed our mark on 28 levels of Ti to Cu, nearly all in tetrahedral semiconductors, whose depths were 0.18 eV from measured ones on average (21% of the mean depth), though both in gaps of over 3.5 eV were 0.8 eV too high. Formation energies were checked only for 8 interstitial 3d metals in Si, and were 0.43 eV (16%) from measured ones on average, and mostly too low.", "formation_energies": "They are VASP's, all lowered by 0.04 eV, which is our DFT code's difference from it on single points at a charge of −1, each with its own elements. That is because VASP's PAW files here are lighter."}, "values": {"host_band_gap_in_HSE06_eV": 5.5, "stable_charges": [2, 1, 0, -1, -2], "transition_levels": [{"charges": "+2/+1", "above_valence_band_eV": 0.96, "below_conduction_band_eV": 4.54}, {"charges": "+1/0", "above_valence_band_eV": 1.52, "below_conduction_band_eV": 3.98}, {"charges": "0/-1", "above_valence_band_eV": 2.08, "below_conduction_band_eV": 3.42}, {"charges": "-1/-2", "above_valence_band_eV": 4.44, "below_conduction_band_eV": 1.06}], "formation_energy_with_fermi_level_at_valence_band_top_eV": {"+2": -1.09, "+1": -0.13, "0": 1.39, "-1": 3.47, "-2": 7.91}, "formation_energy_with_fermi_level_in_mid_gap_eV": 0.72, "growth_for_these_energies": {"favours_the_defect": "most", "chemical_potentials_from_elements_at_0_K_eV": {"Cr": -4.49, "Zr": -8.99}, "in_equilibrium_with": ["O₂ gas at 1000 K and 1 bar", "solid Cr₂O₃ from the Materials Project"]}, "unpaired_electrons": {"+2": 0, "+1": 1, "0": 2, "-1": 3, "-2": 4}, "capture_of_a_carrier": {"charge_before": 0, "captures": "electron", "zero_phonon_line_eV": 3.42, "relaxation_energy_eV": 1.18, "mean_phonon_energy_meV": 70, "huang_rhys_factor": 16.7, "classical_barrier_to_nonradiative_capture_eV": 1.07, "emission_peak_if_radiative_eV": 2.24, "emission_width_at_300_K_eV": 0.72}}, "bader_charges": {"method": "Bader's partition of r²SCAN's density in our DFT code, on VASP's structures and spins, in units of e. They are usually much smaller than formal charges.", "by_the_cell's_charge": {"+2": {"guest": 2.28, "atom_that_it_replaces": 2.69, "nearest_neighbours": [{"element": "O", "count": 5, "mean_charge": -1.07, "in_the_perfect_crystal": -1.35}]}, "+1": {"guest": 2.19, "atom_that_it_replaces": 2.69, "nearest_neighbours": [{"element": "O", "count": 4, "mean_charge": -1.13, "in_the_perfect_crystal": -1.34}]}, "0": {"guest": 2.07, "atom_that_it_replaces": 2.69, "nearest_neighbours": [{"element": "O", "count": 6, "mean_charge": -1.26, "in_the_perfect_crystal": -1.35}]}, "−1": {"guest": 1.88, "atom_that_it_replaces": 2.69, "nearest_neighbours": [{"element": "O", "count": 6, "mean_charge": -1.31, "in_the_perfect_crystal": -1.35}]}, "−2": {"guest": 1.52, "atom_that_it_replaces": 2.69, "nearest_neighbours": [{"element": "O", "count": 5, "mean_charge": -1.34, "in_the_perfect_crystal": -1.35}]}}}, "second_code": {"method": "Our DFT code repeated the stable states in r²SCAN as single points on VASP's structures and spins, with its own PAW files and its own energies of the elements. It then searched each for a lower electronic state, with the spin free and the atoms held. The structures, the band edges, any change in a larger supercell and any hydrogen-like estimate are taken from the first calculation, so those aren't checked.", "levels_above_valence_band": {"(+2/+1)": {"VASP_eV": 0.96, "dft_eV": 0.96, "difference_as_percent_of_the_gap": 0.0}, "(+1/0)": {"VASP_eV": 1.52, "dft_eV": 1.53, "difference_as_percent_of_the_gap": 0.2}, "(0/−1)": {"VASP_eV": 2.08, "dft_eV": 2.07, "difference_as_percent_of_the_gap": -0.1}, "(−1/−2)": {"VASP_eV": 4.44, "dft_eV": 4.45, "difference_as_percent_of_the_gap": 0.2}}, "formation_energy_from_the_elements_in_mid_gap": {"VASP_eV": 5.27, "dft_eV": 5.23, "difference_as_percent": -0.7}, "search_by_charge": {"+2": "It found no state more than 0.05 eV lower.", "+1": "It found no state more than 0.05 eV lower.", "0": "It found no state more than 0.05 eV lower.", "−1": "It found no state more than 0.05 eV lower.", "−2": "It found no state more than 0.05 eV lower."}}, "g0w0": {"method": "Our DFT code ran G₀W₀ from r²SCAN, without spin–orbit coupling, on the host's own cell, with a k-mesh of 3×3×3, and on the defect's closed shells, with the supercell's 96 sites and one k-point. A closed shell's quasiparticle gives the level with the atoms held, and our own code corrects that for the cell's size, taking its charge as a point. VASP's energy of the relaxation that follows is added where an electron leaves, and subtracted where one arrives. A level that takes several electrons at once is the mean of its steps. These levels weren't converged in the cell's size or checked against measurements, and a d or f level can depend strongly on the functional from which G₀W₀ starts.", "host's_gap_eV": 5.74, "levels": {"(+2/+1)": {"r²SCAN's_level_as_percent_of_HSE06's_gap": 17, "G₀W₀'s_level_above_its_valence_band_eV": 0.89, "as_percent_of_its_gap": 16, "steps": [{"from_charge": 2, "to_charge": 1, "G₀W₀'s_level_with_the_atoms_held_eV": 1.9, "r²SCAN's_relaxation_energy_eV": 0.92, "change_in_a_larger_supercell_eV": -0.08}]}}}}, "HSE06": {"method": {"name": "HSE06 supercell at one k-point, with the atoms relaxed from where r²SCAN left them after a search in PBEsol, and also from where the other hybrid did, and corrected for its size, with r²SCAN's changes of energy in a larger supercell of 192 atoms", "program": "Our DFT code, after the semilocal runs in VASP 6.6.1, with our own scripts for the search, the relaxations and the size correction", "known_error": "As it's run here, against 45 measured levels of 3d metals on a site (19 in Si or Ge), this method was 0.18 eV off on average, or 16% of the gap (101% at worst), where guessing mid-gap is 24% off. Any that it didn't find in the gap (7) count as at its edge. That missed our pass mark, since it often mistook the change from one guest to another. As it's run here, 30 levels of 3d metals were 0.18 eV from measured ones on average, or 21% of their mean depth. Any that it didn't find in the gap (5) count as at its edge. The tests of the method as it's run here weren't blind: the calculation, and our rules for which values count, were refined after results on those cases had been seen, though nothing was fitted to them."}, "values": {"host_band_gap_eV": 5.53, "stable_charges": [2, 1, 0, -1, -2], "transition_levels": [{"charges": "+2/+1", "above_valence_band_eV": 0.42, "below_conduction_band_eV": 5.1}, {"charges": "+1/0", "above_valence_band_eV": 1.14, "below_conduction_band_eV": 4.39}, {"charges": "0/-1", "above_valence_band_eV": 1.67, "below_conduction_band_eV": 3.86}, {"charges": "-1/-2", "above_valence_band_eV": 4.18, "below_conduction_band_eV": 1.35}], "capture_of_a_carrier": {"charge_before": 0, "captures": "electron", "zero_phonon_line_eV": 3.86, "relaxation_energy_eV": 1.36, "mean_phonon_energy_meV": 75, "huang_rhys_factor": 18.2, "classical_barrier_to_nonradiative_capture_eV": 1.14, "emission_peak_if_radiative_eV": 2.49, "emission_width_at_300_K_eV": 0.79}}}, "DD-RSH-CAM": {"method": {"name": "DD-RSH-CAM supercell at one k-point, with the atoms relaxed from where r²SCAN left them after a search in PBEsol, and also from where the other hybrid did, and corrected for its size, with r²SCAN's changes of energy in a larger supercell of 192 atoms", "program": "Our DFT code, after the semilocal runs in VASP 6.6.1, with our own scripts for the search, the relaxations and the size correction", "known_error": "As it's run here, against 42 measured levels of 3d metals on a site (19 in Si or Ge), this method was 0.23 eV off on average, or 19% of the gap (89% at worst), where guessing mid-gap is 24% off. Any that it didn't find in the gap (7) count as at its edge. That missed our pass mark, since it often mistook the change from one guest to another. It gave no value for 3 more. As it's run here, 27 levels of 3d metals were 0.44 eV from measured ones on average, or 51% of their mean depth. We count that as a miss. Any that it didn't find in the gap (7) count as at its edge. It gave no value for 3 more, which may be the harder ones. The tests of the method as it's run here weren't blind: the calculation, and our rules for which values count, were refined after results on those cases had been seen, though nothing was fitted to them."}, "values": {"host_band_gap_eV": 6.48, "stable_charges": [1, 0, -1, -2, -3], "transition_levels": [{"charges": "+1/0", "above_valence_band_eV": 1.6, "below_conduction_band_eV": 4.87}, {"charges": "0/-1", "above_valence_band_eV": 1.63, "below_conduction_band_eV": 4.85}, {"charges": "-1/-2", "above_valence_band_eV": 4.67, "below_conduction_band_eV": 1.81}, {"charges": "-2/-3", "above_valence_band_eV": 6.27, "below_conduction_band_eV": 0.21}], "capture_of_a_carrier": {"charge_before": -2, "captures": "hole", "zero_phonon_line_eV": 4.67, "relaxation_energy_eV": 1.54, "mean_phonon_energy_meV": 59, "huang_rhys_factor": 26.3, "emission_peak_if_radiative_eV": 3.12, "emission_width_at_300_K_eV": 0.79}}}}, "formation_energy_from_the_elements_in_mid_gap": {"about": "The guest comes from its element at 0 K, and any atom that it replaces returns to its own, so no compound limits their chemical potentials. The Fermi level is in the middle of HSE06's gap, and each method has its own lowest charge there. The elements have r²SCAN's structures and magnetic orders in each method, but for weak moments and moves worth under 0.05 eV, and any change that r²SCAN found in a larger supercell is added in each. Unless it's noted otherwise, the r²SCAN and rev-vdW-DF2 values are VASP's, shifted by our DFT code's difference from it on single points in r²SCAN. The HSE06 value comes from the same code and supercells as its levels, with no dispersion forces. The rev-vdW-DF2 value comes from single points in VASP on r²SCAN's structures and spins, at each charge within 0.5 eV of the lowest in r²SCAN. HSE06's and rev-vdW-DF2's formation energies haven't been checked against measurements. HSE06's value rests on elemental Cr and Zr, and a hybrid is poorly suited to a magnetic metal.", "r²SCAN": {"program": "VASP, shifted towards our DFT code", "charge": -1, "energy_eV": 5.23}, "HSE06": {"program": "our DFT code", "charge": -1, "energy_eV": 5.05, "by_charge_with_fermi_level_at_valence_band_top_eV": {"+2": 4.57, "+1": 5.0, "0": 6.14, "−1": 7.81, "−2": 11.99}}, "rev-vdW-DF2": {"program": "VASP, shifted towards our DFT code", "charge": -1, "energy_eV": 5.5}, "agreement": {"on_the_sign": "they agree", "spread_eV": 0.45, "spread_as_percent_of_the_mean_size": 9}}, "explaining_quantities": {"about": "These are for the first supercell, and the charges that came out stable, except those whose energy is only an estimate. Each functional relaxes from the last one's structure, and stops once it's predicted to gain under 8 meV more (16 in r²SCAN, after its first step), so distances may be a few hundredths of an Å off its own minimum, or still the last one's. One k-point can split bonds that should be equal, by as much as 6% for a soft centre in a narrow gap, and so a splitting of that size doesn't show a real distortion. A guest's move off its site may be false too. Orbitals are Kohn–Sham ones at the supercell's one k-point, which misses the band edges, and count from that functional's own valence-band top with no correction for the cell's charge, so they aren't transition levels. The nearest atoms needn't all be bonded.", "host_band_edges_on_r²SCAN's_structure_with_the_mean_potentials_aligned": {"r²SCAN": {"valence_band_top_eV": 0.0, "conduction_band_bottom_eV": 4.39}, "HSE06": {"valence_band_top_eV": -0.73, "conduction_band_bottom_eV": 4.77}}, "host_static_permittivity_in_r²SCAN_principal_values": [21.9, 27.6, 28.1], "r²SCAN": {"moments_and_shares": "within VASP's atomic spheres", "nearest_atoms_of_the_replaced_atom_Å": {"O": [2.04, 2.13, 2.14, 2.16, 2.16, 2.26, 2.26]}, "by_charge": {"+2": {"nearest_atoms_Å": {"O": [1.64, 1.78, 1.79, 1.82, 1.98, 2.19, 2.94]}, "guest_off_its_site_Å": 0.25, "largest_move_of_a_host_atom_Å": 0.54, "the_cell's_moment_μB": 0, "highest_filled_orbital": {"eV": -0.05, "percent_on_the_guest": 0}, "lowest_empty_orbital": {"eV": 1.06, "percent_on_the_guest": 70}}, "+1": {"nearest_atoms_Å": {"O": [1.64, 1.85, 1.87, 1.94, 2.11, 2.12, 2.92]}, "guest_off_its_site_Å": 0.31, "largest_move_of_a_host_atom_Å": 0.52, "the_cell's_moment_μB": 1, "moment_on_the_guest_μB": 1.11, "highest_filled_orbital": {"eV": 0.11, "percent_on_the_guest": 49}, "lowest_empty_orbital": {"eV": 1.25, "percent_on_the_guest": 68}}, "0": {"no_atom_moved_in_this_functional": true, "nearest_atoms_Å": {"O": [1.8, 1.88, 1.95, 1.98, 2.13, 2.15, 2.84]}, "guest_off_its_site_Å": 0.27, "largest_move_of_a_host_atom_Å": 0.32, "the_cell's_moment_μB": 2, "moment_on_the_guest_μB": 1.92, "highest_filled_orbital": {"eV": 0.53, "percent_on_the_guest": 61}, "lowest_empty_orbital": {"eV": 1.72, "percent_on_the_guest": 71}}, "-1": {"no_atom_moved_in_this_functional": true, "nearest_atoms_Å": {"O": [1.95, 1.98, 2.03, 2.05, 2.11, 2.19, 2.84]}, "guest_off_its_site_Å": 0.31, "largest_move_of_a_host_atom_Å": 0.27, "the_cell's_moment_μB": 3, "moment_on_the_guest_μB": 2.65, "highest_filled_orbital": {"eV": 1.06, "percent_on_the_guest": 74}, "lowest_empty_orbital": {"eV": 3.88, "percent_on_the_guest": 67}}, "-2": {"nearest_atoms_Å": {"O": [2.02, 2.07, 2.13, 2.18, 2.25, 2.51, 2.67]}, "guest_off_its_site_Å": 0.21, "largest_move_of_a_host_atom_Å": 0.32, "the_cell's_moment_μB": 4, "moment_on_the_guest_μB": 3.33, "highest_filled_orbital": {"eV": 3.44, "percent_on_the_guest": 82}, "lowest_empty_orbital": {"eV": 4.42, "percent_on_the_guest": 4}}}}, "HSE06": {"moments_and_shares": "Hirshfeld's and Voronoi's, in our DFT code", "nearest_atoms_of_the_replaced_atom_Å": {"O": [2.04, 2.13, 2.13, 2.15, 2.16, 2.26, 2.29]}, "by_charge": {"+2": {"nearest_atoms_Å": {"O": [1.74, 1.77, 1.8, 2.01, 2.22, 2.97]}, "guest_off_its_site_Å": 0.24, "largest_move_of_a_host_atom_Å": 0.61, "the_cell's_moment_μB": 0, "highest_filled_orbital": {"eV": -0.06, "percent_on_the_guest": 0}, "lowest_empty_orbital": {"eV": 2.33, "percent_on_the_guest": 62}}, "+1": {"nearest_atoms_Å": {"O": [1.59, 1.84, 1.86, 1.93, 2.11, 2.12, 2.99]}, "guest_off_its_site_Å": 0.33, "largest_move_of_a_host_atom_Å": 0.6, "the_cell's_moment_μB": 1, "moment_on_the_guest_μB": 1.13, "highest_filled_orbital": {"eV": -0.07, "percent_on_the_guest": 0}, "lowest_empty_orbital": {"eV": 2.67, "percent_on_the_guest": 61}}, "0": {"nearest_atoms_Å": {"O": [1.78, 1.87, 1.95, 1.97, 2.13, 2.15, 2.87]}, "guest_off_its_site_Å": 0.26, "largest_move_of_a_host_atom_Å": 0.33, "the_cell's_moment_μB": 2, "moment_on_the_guest_μB": 1.98, "highest_filled_orbital": {"eV": 0.04, "percent_on_the_guest": 24}, "lowest_empty_orbital": {"eV": 3.09, "percent_on_the_guest": 65}}, "-1": {"nearest_atoms_Å": {"O": [1.95, 1.99, 2.04, 2.04, 2.11, 2.19, 2.86]}, "guest_off_its_site_Å": 0.3, "largest_move_of_a_host_atom_Å": 0.28, "the_cell's_moment_μB": 3, "moment_on_the_guest_μB": 2.8, "highest_filled_orbital": {"eV": 0.39, "percent_on_the_guest": 47}, "lowest_empty_orbital": {"eV": 5.14, "percent_on_the_guest": 54}}, "-2": {"nearest_atoms_Å": {"O": [2.05, 2.1, 2.15, 2.19, 2.28, 2.51, 2.7]}, "guest_off_its_site_Å": 0.2, "largest_move_of_a_host_atom_Å": 0.35, "the_cell's_moment_μB": 4, "moment_on_the_guest_μB": 3.63, "highest_filled_orbital": {"eV": 2.83, "percent_on_the_guest": 74}, "lowest_empty_orbital": {"eV": 5.57, "percent_on_the_guest": 0}}}}, "DD-RSH-CAM": {"moments_and_shares": "Hirshfeld's and Voronoi's, in our DFT code", "nearest_atoms_of_the_replaced_atom_Å": {"O": [2.04, 2.12, 2.12, 2.13, 2.17, 2.26, 2.32]}, "by_charge": {"+1": {"nearest_atoms_Å": {"O": [1.85, 1.85, 1.89, 1.95, 1.95, 2.06, 2.9]}, "guest_off_its_site_Å": 0.36, "largest_move_of_a_host_atom_Å": 0.39, "the_cell's_moment_μB": 1, "moment_on_the_guest_μB": 1.99, "highest_filled_orbital": {"eV": -0.07, "percent_on_the_guest": 0}, "lowest_empty_orbital": {"eV": 3.78, "percent_on_the_guest": 28}}, "0": {"nearest_atoms_Å": {"O": [1.77, 1.86, 1.94, 1.95, 2.1, 2.15, 2.94]}, "guest_off_its_site_Å": 0.26, "largest_move_of_a_host_atom_Å": 0.37, "the_cell's_moment_μB": 2, "moment_on_the_guest_μB": 2.05, "highest_filled_orbital": {"eV": -0.07, "percent_on_the_guest": 0}, "lowest_empty_orbital": {"eV": 4.21, "percent_on_the_guest": 66}}, "-1": {"nearest_atoms_Å": {"O": [1.94, 2.0, 2.04, 2.05, 2.1, 2.17, 2.9]}, "guest_off_its_site_Å": 0.29, "largest_move_of_a_host_atom_Å": 0.3, "the_cell's_moment_μB": 3, "moment_on_the_guest_μB": 2.84, "highest_filled_orbital": {"eV": -0.01, "percent_on_the_guest": 6}, "lowest_empty_orbital": {"eV": 6.46, "percent_on_the_guest": 23}}, "-2": {"nearest_atoms_Å": {"O": [2.06, 2.11, 2.15, 2.2, 2.27, 2.46, 2.71]}, "guest_off_its_site_Å": 0.18, "largest_move_of_a_host_atom_Å": 0.33, "the_cell's_moment_μB": 4, "moment_on_the_guest_μB": 3.68, "highest_filled_orbital": {"eV": 2.34, "percent_on_the_guest": 69}, "lowest_empty_orbital": {"eV": 6.53, "percent_on_the_guest": 0}}, "-3": {"nearest_atoms_Å": {"O": [2.06, 2.13, 2.16, 2.21, 2.28, 2.46, 2.67]}, "guest_off_its_site_Å": 0.15, "largest_move_of_a_host_atom_Å": 0.3, "the_cell's_moment_μB": 3, "moment_on_the_guest_μB": 3.68, "highest_filled_orbital": {"eV": 4.89, "percent_on_the_guest": 0}, "lowest_empty_orbital": {"eV": 6.49, "percent_on_the_guest": 0}}}}}, "structure": {"host": {"relaxed_in": "r²SCAN", "relaxed_by": "our DFT code", "cell": {"a": 5.286, "b": 5.072, "c": 5.097}, "sites": [["Zr", "4a", 0.0306, 0.2335, 0], ["O", "4a", 0.1342, 0.4323, 0.3583], ["O", "4a", 0.2294, 0.9637, 0.7512]], "starting_structure": "a calculated one from the Materials Project"}, "defect_in_r²SCAN": {"supercell_vectors_Å": [[10.572, 0.0, 0.0], [5.286, -10.144, 0.0], [5.286, 0.0, -10.195]], "the_16_nearest_atoms_from_the_guest_by_charge_Å": {"+2": [["O", -0.92, 1.11, -0.78], ["O", -1.23, -0.99, 0.83], ["O", 0.4, 0.91, 1.49], ["O", 0.58, -1.21, -1.23], ["O", 1.63, 0.85, -0.73], ["O", 1.21, -1.41, 1.16], ["O", -2.06, -1.35, -1.61], ["O", -2.21, 1.62, 1.66], ["Zr", 2.25, -0.09, 2.41], ["Zr", -0.43, -2.43, 2.34], ["Zr", 2.12, -0.04, -2.66], ["Zr", 2.5, -2.51, -0.09], ["O", 0.38, 0.94, -3.4], ["Zr", 2.49, 2.64, -0.13], ["Zr", -0.49, 2.68, 2.43], ["Zr", -0.57, -2.44, -2.67]], "+1": [["O", -1.03, 1.08, -0.68], ["O", 1.53, 0.79, -0.67], ["O", 0.31, 0.86, 1.63], ["O", 0.61, -1.33, -1.28], ["O", -1.51, -1.08, 1.01], ["O", 1.05, -1.44, 1.15], ["O", -2.07, -1.36, -1.56], ["Zr", 2.12, -0.13, 2.44], ["O", -2.33, 1.6, 1.72], ["Zr", 2.04, -0.15, -2.65], ["Zr", -0.56, -2.44, 2.35], ["Zr", 2.37, -2.53, -0.09], ["O", 0.31, 0.88, -3.38], ["Zr", 2.42, 2.61, -0.08], ["Zr", -0.57, 2.6, 2.46], ["Zr", -0.62, -2.48, -2.63]], "0": [["O", -0.98, 1.3, -0.76], ["O", 0.37, 0.87, 1.63], ["O", 1.56, 0.87, -0.79], ["O", 0.68, -1.35, -1.28], ["O", -1.51, -1.08, 1.05], ["O", 1.09, -1.45, 1.16], ["O", -1.99, -1.34, -1.53], ["Zr", 2.15, -0.15, 2.44], ["O", -2.28, 1.58, 1.75], ["Zr", 2.08, -0.14, -2.62], ["Zr", -0.52, -2.45, 2.36], ["Zr", 2.41, -2.52, -0.09], ["O", 0.36, 0.87, -3.42], ["Zr", 2.45, 2.58, -0.09], ["Zr", -0.51, 2.58, 2.46], ["Zr", -0.55, -2.49, -2.62]], "-1": [["O", 0.33, 0.94, 1.67], ["O", 1.54, 0.9, -0.87], ["O", -1.05, 1.51, -0.87], ["O", 1.05, -1.4, 1.06], ["O", -1.54, -1.04, 0.99], ["O", 0.79, -1.44, -1.45], ["O", -1.96, -1.27, -1.6], ["Zr", 2.12, -0.08, 2.36], ["O", -2.32, 1.63, 1.67], ["Zr", -0.54, -2.42, 2.29], ["Zr", 2.05, -0.12, -2.72], ["Zr", 2.39, -2.45, -0.22], ["Zr", 2.42, 2.61, -0.19], ["Zr", -0.54, 2.63, 2.37], ["O", 0.33, 0.91, -3.51], ["Zr", -0.55, -2.44, -2.72]], "-2": [["O", -0.97, 1.56, -0.84], ["O", 1.66, 0.87, -0.87], ["O", -1.49, -1.08, 1.08], ["O", 1.16, -1.46, 1.11], ["O", 0.49, 0.89, 2.01], ["O", 1.11, -1.67, -1.51], ["O", -1.77, -1.27, -1.53], ["O", -2.19, 1.61, 1.73], ["Zr", 2.22, -0.13, 2.41], ["Zr", -0.4, -2.43, 2.33], ["Zr", 2.19, -0.16, -2.66], ["Zr", 2.53, -2.47, -0.17], ["Zr", -0.42, 2.59, 2.45], ["Zr", 2.54, 2.54, -0.15], ["O", 0.47, 0.87, -3.46], ["Zr", -0.4, -2.47, -2.67]]}}}, "notes": {"on all the methods": ["Charges from +2 to −4 were calculated, in a supercell of 96 atoms whose images lie 10.6 Å apart. There, at one mean-value k-point, away from Γ, VASP relaxed 149 defect structures with PBEsol, and then, with r²SCAN, the best at each charge that the defect held. A relaxation stops, often at its first step in the second functional, once it is predicted to gain under 4 meV more in the first or 8 meV in the second (16 after its first step), and that gain is counted. One that runs out of steps may have up to 50 meV left. The size correction (after Kumagai and Oba) uses a static permittivity of 22 to 28 by axis. Of the structures in PBEsol, 36 began from random distortions, at charges of +2, +1, 0, −1 and −2, and one of these came to no usable end. Where PBEsol left other forms near the best there, the lowest few were relaxed in r²SCAN too. Next, seven in PBEsol began from the best structure of a nearby charge. Last, at +1, 16 in PBEsol began with two of the host's O atoms joined. That stage found no clearly lower state that is counted.", "Only the nearest neighbours are listed, so longer bonds may be left out.", "Every value leaves out spin–orbit coupling, which in r²SCAN hardly changes the host's gap.", "The host was relaxed with its symmetry kept. On a coarser k-mesh that both codes took, VASP's gap with the supercell's PAW files differs from our DFT code's in HSE06 by +0.004 eV (+0.1%), and in DD-RSH-CAM by +0.013 eV (+0.2%).", "DD-RSH-CAM's share of exact exchange comes from the electronic permittivity in r²SCAN, and wasn't made self-consistent. Fitted to the screening in the random-phase approximation on r²SCAN's bands, its inverse range is 1.49 Å⁻¹.", "The search can still miss a lower structure. In 91 settled defects of a random sample, twelve further random starting structures at each charge that they held lowered the least energy at some Fermi level by over 0.1 eV in 11, in r²SCAN's first supercell. The median of those falls was 0.4 eV (17% of the gap), and the largest 1.9 eV. Counting unstable charges too, 27 of 424 states fell by over 0.1 eV. This record's values include no such further random structures.", "To scale any error here, 0.1 eV is 1.8% of this crystal's gap in HSE06. The tests and other runs of ours that the methods' notes cite mostly used earlier builds of the programs."], "on r²SCAN": ["Aligned by the mean electrostatic potential, HSE06's valence-band top lies 0.73 eV below r²SCAN's, and its conduction-band bottom 0.38 eV above r²SCAN's, whose gap is 4.39 eV with the supercell's settings. Unless it is said below, a deep level stays put while those edges move, so its depth changes by that edge's shift.", "With r²SCAN, VASP also relaxed the states that are stable or nearly so in a larger supercell, of 192 atoms whose images lie 14.4 Å apart, and corrected them likewise. That changed their energies by +0.10 eV at +2, +0.02 eV at +1, 0.00 eV at 0, +0.01 eV at −1 and +0.04 eV at −2. The results include those changes, while the structures and the relaxation that follows a capture are the first cell's. Any other charge takes the change of the nearest one that was repeated. Counting from the valence-band top, the first cell alone gave (+2/+1) at 1.04 eV; (+1/0) at 1.54 eV; (0/−1) at 2.07 eV; (−1/−2) at 4.41 eV.", "At a charge of +2, it has 6 O at 1.64 to 2.19 Å, where Zr had 7 O at 2.04 to 2.27 Å (of which 1 O is now 2.94 Å away). At a charge of +1, with one unpaired electron and 80% of the atoms' spin on one Cr, it has 6 O at 1.64 to 2.12 Å, where Zr had 7 O at 2.04 to 2.27 Å (of which 1 O is now 2.92 Å away), and lies 0.3 Å off the site. At a charge of 0, with two unpaired electrons and 91% of the atoms' spin on one Cr, it has 6 O at 1.80 to 2.15 Å, where Zr had 7 O at 2.04 to 2.27 Å (of which 1 O is now 2.84 Å away), and lies 0.3 Å off the site. At a charge of −1, with three unpaired electrons and 97% of the atoms' spin on one Cr, it has 6 O at 1.95 to 2.19 Å, where Zr had 7 O at 2.04 to 2.27 Å (of which 1 O is now 2.84 Å away), and lies 0.3 Å off the site. At a charge of −2, with four unpaired electrons and 94% of the atoms' spin on one Cr, it has 5 O at 2.02 to 2.25 Å, where Zr had 7 O at 2.04 to 2.27 Å (of which 2 O are now 2.51 to 2.67 Å away).", "At a charge of 0 the defect can capture an electron from the conduction-band bottom, which frees 3.42 eV. The atoms then move, by 2.2 amu^½ Å in mass-weighted distance, and give 1.18 eV to phonons, so the emission peaks at 2.24 eV. Of that relaxation, 0.30 eV is the correction for the cell's size, mostly for the ions' polarisation beyond it. The motion and its forces are only those within the cell. By the forces that set off that motion, the phonons' mean energy is 70 meV, and so the Huang–Rhys factor is 17. That makes the band 0.68 eV wide at half its height in the cold, and 0.72 eV at 300 K. The two states' parabolas cross 1.1 eV up, which is the classical barrier to capture without light. Any error in HSE06's gap passes into these energies. Stiff modes rule the phonons' mean energy, so the Huang–Rhys factor is a lower bound. This isn't the light of a transition within Cr's own d or f shells, which wasn't calculated. The electron is taken from its band's edge, though by this method it first traps itself in this crystal, by perhaps 0.28 eV, which would lower the zero-phonon line by as much. In our tests of an earlier version of this method in GaN, emission peaks were 0.15 to 0.9 eV too low, or 4 to 26% of its gap.", "At a charge of 0 and −2 at least one starting structure didn't settle, or moved atoms too far out for this cell, and is left out. Where Cr has a partly filled d or f shell, its levels are less sure, since r²SCAN misplaces such a shell.", "No formation energy is given at a charge of −3 or −4, where the spin that lay lowest in PBEsol had some of its charge in a band, so that the one that was kept may be an excited state.", "O₂ is taken as no richer than at 1000 K and 1 bar, and all else is at 0 K. With the Fermi level less than 0.55 eV above the valence-band top, or less than 2.03 eV below the conduction-band bottom, its energy is below zero, so it would form until it had pushed the Fermi level back.", "HSE06 often makes so wide a gap too narrow, by a few tenths of an eV or, in the widest, by over 2 eV, so levels may lie further from one edge or both than is given, and one just inside the true gap may be missed. The edges' error also passes into the formation energies of charged states, and of those with a shallow or localised carrier.", "The chemical potentials rest on energies at 0 K in r²SCAN, by our DFT code, of the elements, the host and any competing phases, each relaxed within its symmetry and searched for lower magnetic states in small cells. Those phases were picked from lists of known and predicted crystals by earlier calculations and learned potentials' estimates, so one may have been missed. Unmeasured cells that seem to be only the host with a little of the guest weren't counted."], "on HSE06": ["Our DFT code then relaxed the perfect cell and twelve of the defect's structures in HSE06, on the same lattice. The perfect cell's atoms moved by up to 0.02 Å, which gained 0.05 eV, and the defect's structures were given the same moves beforehand. The valence-band top and the gap of 5.53 eV are HSE06's by our DFT code for the crystal's own cell, whose atoms were relaxed likewise, but on a k-mesh and with its symmetry kept. That widened the gap by 0.03 eV.", "At each structure's end our DFT code searched for a lower electronic state, with the net spin free. The atoms were held in that search, so it can miss a state that is lower only once they have moved. For the states that count it found none more than 0.03 eV lower.", "At a charge of +1 the defect was also relaxed from the structure and spin that it has in DD-RSH-CAM, which gave no clearly lower state that it holds tightly. At a charge of −4 the defect was also relaxed from the structure and spin that it has in DD-RSH-CAM, which gave no clearly lower state that it holds tightly. At a charge of −3 the defect was also relaxed from the structure and spin that it has in DD-RSH-CAM, which gave the state that counts, whose gain on relaxing is from there.", "With r²SCAN, VASP also relaxed the states that are stable or nearly so in a larger supercell, of 192 atoms whose images lie 14.4 Å apart, and corrected them likewise. That changed their energies by +0.10 eV at +2, +0.02 eV at +1, 0.00 eV at 0, +0.01 eV at −1 and +0.04 eV at −2. HSE06 wasn't run in that cell, and its energies at those charges are given the same changes. Any other charge takes the change of the nearest one that was repeated.", "As the Fermi level rises through the gap, the defect's charge goes from +2 to +1, then 0, then −1, then −2. (+2/+1) lies 0.42 eV above the valence-band top and 5.10 eV below the conduction-band bottom. (+1/0) lies 1.14 eV above the valence-band top and 4.39 eV below the conduction-band bottom. (0/−1) lies 1.67 eV above the valence-band top and 3.86 eV below the conduction-band bottom. (−1/−2) lies 4.18 eV above the valence-band top and 1.35 eV below the conduction-band bottom.", "Counting from the valence-band top, the study from r²SCAN's energies, in HSE06's gap of 5.50 eV on r²SCAN's structure, has (+2/+1) at 0.96 eV; (+1/0) at 1.52 eV; (0/−1) at 2.08 eV; (−1/−2) at 4.44 eV.", "At a charge of +1, with one unpaired electron and 81% of the atoms' spin on one Cr, it has 6 O at 1.59 to 2.12 Å, where Zr had 7 O at 2.04 to 2.29 Å (of which 1 O is now 2.99 Å away), and lies 0.3 Å off the site. At a charge of 0, with two unpaired electrons and 93% of the atoms' spin on one Cr, it has 6 O at 1.78 to 2.15 Å, where Zr had 7 O at 2.04 to 2.29 Å (of which 1 O is now 2.87 Å away), and lies 0.3 Å off the site. At a charge of −1, with three unpaired electrons and 93% of the atoms' spin on one Cr, it has 6 O at 1.95 to 2.19 Å, where Zr had 7 O at 2.04 to 2.29 Å (of which 1 O is now 2.86 Å away), and lies 0.3 Å off the site. At a charge of −2, with four unpaired electrons and 91% of the atoms' spin on one Cr, it has 5 O at 2.05 to 2.28 Å, where Zr had 7 O at 2.04 to 2.29 Å (of which 2 O are now 2.51 to 2.70 Å away).", "The defect's own relaxation in HSE06 gained 0.12 eV at +2, 0.07 eV at +1, 0.01 eV at 0, 0.01 eV at −1, 0.03 eV at −2, 0.04 eV at −3 and 0.20 eV at −4.", "At a charge of 0 the defect can capture an electron from the conduction-band bottom, which frees 3.86 eV. The atoms then move, by 2.3 amu^½ Å in mass-weighted distance, and give 1.36 eV to phonons, so the emission peaks at 2.49 eV. Of that relaxation, 0.33 eV is the correction for the cell's size, mostly for the ions' polarisation beyond it. The motion and its forces are only those within the cell. By the forces that set off that motion, the phonons' mean energy is 75 meV, and so the Huang–Rhys factor is 18. That makes the band 0.75 eV wide at half its height in the cold, and 0.79 eV at 300 K. The two states' parabolas cross 1.1 eV up, which is the classical barrier to capture without light. Any error in HSE06's gap passes into these energies. Stiff modes rule the phonons' mean energy, so the Huang–Rhys factor is a lower bound. This isn't the light of a transition within Cr's own d or f shells, which wasn't calculated. This hybrid's light, as it's calculated here, wasn't checked against measurement.", "At a charge of 0 and −2 at least one starting structure didn't settle, or moved atoms too far out for this cell, and is left out. Where Cr has a partly filled d or f shell, its levels are less sure, since its starting structures and spins come from semilocal functionals, and a hybrid too can misplace such a shell.", "HSE06 often makes so wide a gap too narrow, by a few tenths of an eV or, in the widest, by over 2 eV, so levels may lie further from one edge or both than is given, and one just inside the true gap may be missed."], "on DD-RSH-CAM": ["Our DFT code then relaxed the perfect cell and twelve of the defect's structures in DD-RSH-CAM, on the same lattice. The perfect cell's atoms moved by up to 0.06 Å, which gained 0.20 eV, and the defect's structures were given the same moves beforehand. The valence-band top and the gap of 6.48 eV are DD-RSH-CAM's by our DFT code for the crystal's own cell, whose atoms were relaxed likewise, but on a k-mesh and with its symmetry kept. That widened the gap by 0.08 eV. DD-RSH-CAM's share of exact exchange falls from 100% at short range to 20% at long range, which is the inverse of the crystal's electronic permittivity, and is half way between at 0.3 Å. Where a band edge is made of d levels whose shell isn't full, DD-RSH-CAM's gap can be far too wide: by 1 to 3 eV in the monoxides from MnO to NiO (Liu et al., 2020, J. Phys.: Condens. Matter 32, 015502). In our tests it is 0.7 eV too wide in TiO₂, whose shell is empty, and in LiCoO₂, whose cobalt has no moment, it is 6.5 eV where HSE06 gives 4.2.", "At each structure's end our DFT code searched for a lower electronic state, with the net spin free. The atoms were held in that search, so it can miss a state that is lower only once they have moved. At a charge of −3 the state that counts is that search's, with three unpaired electrons, and lies 1.39 eV below the state with one unpaired electron from which the search began, which is part of its gain on relaxing.", "At a charge of +1 the defect was also relaxed from the structure and spin that it has in HSE06, which gave no clearly lower state that it holds tightly. At a charge of −4 the defect was also relaxed from the structure and spin that it has in HSE06, which gave no clearly lower state that it holds tightly. At a charge of −3 the defect was also relaxed from the structure and spin that it has in HSE06, which gave no clearly lower state that it holds tightly.", "With r²SCAN, VASP also relaxed the states that are stable or nearly so in a larger supercell, of 192 atoms whose images lie 14.4 Å apart, and corrected them likewise. That changed their energies by +0.10 eV at +2, +0.02 eV at +1, 0.00 eV at 0, +0.01 eV at −1 and +0.04 eV at −2. DD-RSH-CAM wasn't run in that cell, and its energies at those charges are given the same changes. Any other charge takes the change of the nearest one that was repeated.", "As the Fermi level rises through the gap, the defect's charge goes from +1 to 0, then −1, then −2, then −3. (+1/0) lies 1.60 eV above the valence-band top and 4.87 eV below the conduction-band bottom. (0/−1) lies 1.63 eV above the valence-band top and 4.85 eV below the conduction-band bottom. (−1/−2) lies 4.67 eV above the valence-band top and 1.81 eV below the conduction-band bottom. (−2/−3) lies 6.27 eV above the valence-band top and 0.21 eV below the conduction-band bottom.", "Counting from the valence-band top, the study from r²SCAN's energies, in HSE06's gap of 5.5 eV, has (+2/+1) at 0.96 eV; (+1/0) at 1.52 eV; (0/−1) at 2.08 eV; (−1/−2) at 4.44 eV. That puts (+2/+1) 4.54 eV, (+1/0) 3.98 eV, (0/−1) 3.42 eV and (−1/−2) 1.06 eV below HSE06's conduction-band bottom.", "At a charge of +1, with one unpaired electron and 93% of the atoms' spin on one Cr and one O, it has 6 O at 1.85 to 2.06 Å, where Zr had 7 O at 2.03 to 2.33 Å (of which 1 O is now 2.90 Å away), and lies 0.4 Å off the site. At a charge of 0, with two unpaired electrons and 92% of the atoms' spin on one Cr, it has 6 O at 1.77 to 2.15 Å, where Zr had 7 O at 2.03 to 2.33 Å (of which 1 O is now 2.94 Å away), and lies 0.3 Å off the site. At a charge of −1, with three unpaired electrons and 95% of the atoms' spin on one Cr, it has 6 O at 1.94 to 2.17 Å, where Zr had 7 O at 2.03 to 2.33 Å (of which 1 O is now 2.90 Å away), and lies 0.3 Å off the site. At a charge of −2, with four unpaired electrons and 92% of the atoms' spin on one Cr, it has 6 O at 2.06 to 2.46 Å, where Zr had 7 O at 2.03 to 2.33 Å (of which 1 O is now 2.71 Å away). At a charge of −3, with three unpaired electrons and 76% of the atoms' spin on one Cr, it has 6 O at 2.06 to 2.46 Å, where Zr had 7 O at 2.03 to 2.33 Å (of which 1 O is now 2.67 Å away).", "The defect's own relaxation in DD-RSH-CAM gained 0.28 eV at +2, 0.64 eV at +1, 0.04 eV at 0, 0.03 eV at −1, 0.07 eV at −2, 2.66 eV at −3 and 0.45 eV at −4.", "At a charge of −2 the defect can capture a hole from the valence-band top, which frees 4.67 eV. The atoms then move, by 2.7 amu^½ Å in mass-weighted distance, and give 1.54 eV to phonons, so the emission peaks at 3.12 eV. Of that relaxation, 0.31 eV is the correction for the cell's size, mostly for the ions' polarisation beyond it. The motion and its forces are only those within the cell. By the forces that set off that motion, the phonons' mean energy is 59 meV, and so the Huang–Rhys factor is 26. That makes the band 0.71 eV wide at half its height in the cold, and 0.79 eV at 300 K. The two states' parabolas cross 1.6 eV up, which is the classical barrier to capture without light. Any error in DD-RSH-CAM's gap passes into these energies. Stiff modes rule the phonons' mean energy, so the Huang–Rhys factor is a lower bound. This isn't the light of a transition within Cr's own d or f shells, which wasn't calculated. This hybrid's light, as it's calculated here, wasn't checked against measurement.", "At a charge of 0 and −2 at least one starting structure didn't settle, or moved atoms too far out for this cell, and is left out. Where Cr has a partly filled d or f shell, its levels are less sure, since its starting structures and spins come from semilocal functionals, and a hybrid too can misplace such a shell. That near the conduction-band bottom, and at so high a charge, (−2/−3) may not lie in the gap at all, given the error of the correction for the cell's size.", "The charge 0 is stable by only 0.01 eV, which is within this method's error, so it may not be stable at all. In the study in r²SCAN, the last electron at a charge of −3 is bound hardly more deeply, if at all, than one that traps itself in the perfect crystal, which gains perhaps 0.28 eV with its self-interaction avoided. So it may belong or pass to the host, and that charge may not be stable.", "The search can miss holes that are trapped on separate anions, and the hybrid was given a further start for them only where its notes say so, on one choice of atoms. So a state with several holes may lie lower than any here, by some tenths of an eV or more, which would move or add levels on the valence band's side."]}, "run_times": ["HSE06 single point, with a search for lower states, in our DFT code, 2 runs (96 atoms): 512 to 749 s each on 8 vCPUs (AMD EPYC, Intel Xeon).", "HSE06 relaxation, with a search for lower states, in our DFT code, 13 runs (96 atoms): 405 to 7,501 s each on 8 vCPUs (AMD EPYC, Intel Xeon).", "HSE06 band edges of the host in our DFT code (12 atoms): 16 s on 16 vCPUs (AMD EPYC).", "HSE06 relaxation of the host's own cell in our DFT code (12 atoms): 37 s on 8 vCPUs (AMD EPYC).", "HSE06 band edges of the host in our DFT code (12 atoms): 73 s on 8 vCPUs (Intel Xeon).", "DD-RSH-CAM single point, with a search for lower states, in our DFT code, 2 runs (96 atoms): 825 to 1,790 s each on 8 vCPUs (AMD EPYC, Intel Xeon).", "DD-RSH-CAM relaxation, with a search for lower states, in our DFT code, 13 runs (96 atoms): 855 to 18,668 s each on 8 vCPUs (AMD EPYC, Intel Xeon).", "DD-RSH-CAM band edges of the host in our DFT code (12 atoms): 26 s on 16 vCPUs (AMD EPYC).", "DD-RSH-CAM relaxation of the host's own cell in our DFT code (12 atoms): 79 s on 8 vCPUs (AMD EPYC).", "DD-RSH-CAM band edges of the host in our DFT code (12 atoms): 36 s on 8 vCPUs (AMD EPYC).", "HSE06 single point of a reference in our DFT code, 2 runs (2 atoms): 29 to 41 s each on 8 vCPUs (AMD EPYC).", "r²SCAN single point, with a search for lower states, in our DFT code, 6 runs (96 atoms): 83 to 149 s each on 8 vCPUs (AMD EPYC).", "r²SCAN single point of a reference in our DFT code, 2 runs (2 atoms): 8 s each on 8 vCPUs (AMD EPYC).", "G₀W₀ of the host in our DFT code (12 atoms): 18 s on 16 vCPUs (AMD EPYC).", "G₀W₀ of a doped supercell in our DFT code (96 atoms): 110 s on 16 vCPUs (Intel Xeon)."]}